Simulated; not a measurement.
{"formula": "Ag2MgMnO4", "space_group": "P2/m", "property": "band gap", "method": {"name": "HSE06, without phonons or spin–orbit coupling", "program": "dft", "known_error": "In our tests on 44 magnetic insulators of 3d metals, HSE06 missed the measured gap, mostly an edge of absorption, by 0.7 eV on average, and was usually too wide."}, "notes": ["Whether the gap is direct is judged in the zone of the magnetic cell, which is twice as large as the crystal's primitive cell and folds its bands.", "The remaining notes are on the crystal's structure and ground state.", "r²SCAN+U can choose the wrong magnetic order, or give one to a crystal that really has none."], "structure": {"cell": {"a": 5.199, "b": 2.969, "c": 6.406, "beta": 106.51}, "sites": [["Ag", "1a", 0, 0, 0], ["Ag", "1e", 0.5, 0.5, 0], ["Mg", "1f", 0, 0.5, 0.5], ["Mn", "1g", 0.5, 0, 0.5], ["O", "2m", 0.1333, 0, 0.338], ["O", "2n", 0.4085, 0.5, 0.661]], "relaxed_in": "r²SCAN+U (U = 1.7 eV on Mn)", "starting_structure": "a calculated one, made by putting other elements into a structure from the Materials Project or the Crystallography Open Database and relaxing it with the learned potential PET-OMat"}, "values": {"band_gap_eV": 1.69, "gap_type": "indirect", "least_direct_gap_eV": 2.24, "sizes_of_the_largest_moments_within_atomic_spheres_μB": {"Mn": 2.7}}, "ground_state": {"method": "r²SCAN+U", "program": "dft", "energy_above_hull_meV_per_atom": 0, "band_gap_eV": 0.84, "magnetic_order": "antiferromagnetic"}, "run_times": {"this_property": ["HSE06 single point with band energies (16 atoms, 40 k-points, bands at 9 k-points, spin-polarised): 59 s on 16 vCPUs (AMD EPYC)."]}}